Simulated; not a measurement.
{"series": "Reduction of V(V) with 2 × L, at a net charge of +1, to V(IV), with a proton for each electron", "what_changes": "the ligand L", "about": "These values are gathered from the members' own records, and the series may have further members that aren't given here. A pair of members is compared in the methods that have both. The methods disagree on it if two put it in opposite orders, each by more than any stated margin, and it's otherwise too close to tell if one is within that margin. Signs are counted likewise. A percentage is null where the mean size is within the margin. Agreement between methods doesn't show that they're right.", "quantities": [{"quantity": "standard potential against the hydrogen electrode, in V, with 12 outer waters", "methods_and_checks": ["Single points in def2-TZVPD and SMD water, with any CCSD(T) in a local approximation (DLPNO) and near its basis limit, on B3LYP-D4's structures and vibrations of the lowest forms that a learned potential proposed, at 25 °C. Any CCSD(T) has ωB97M-V's outer waters. All methods share their arrangements, which scatter by about 6 kJ/mol a solute, so small differences between members may be chance. Against 76 potentials that were measured, or follow from measured constants, ωB97M-V's values with 12 outer waters were 0.20 V off on average (34% of their mean size), with a mean error of +0.12. The other methods' average misses were: PBE0-D3(BJ) 0.19, r²SCAN-D4 0.31, CCSD(T) 0.08 (on 12). Between like-charged cases that differ only in the ion or the ligand, the 104 changes were off by 35% of their measured mean size, and 96% of the 83 of 0.2 V or more had the right sign. Within one oxidation state, the 46 changes were off by 14% of their measured mean size, and 100% of the 35 of 0.2 V or more had the right sign. The check of ωB97M-V, whose marks were 0.3 V, 50% and 85%, was passed."], "members": [{"member": "chloride", "note": "[VOCl₂(H₂O)₃]⁺ + H⁺ + e⁻ ⇌ [VCl₂(OH)(H₂O)₃]⁺.", "ωB97M-V": 1.27, "PBE0-D3(BJ)": 1.2, "r²SCAN-D4": 0.64}, {"member": "fluoride", "note": "[VOF₂(H₂O)₃]⁺ + H⁺ + e⁻ ⇌ [VF₂(OH)(H₂O)₃]⁺.", "ωB97M-V": 1.09, "PBE0-D3(BJ)": 0.91, "r²SCAN-D4": 0.37}], "agreement": {"margin": 0.05, "all methods": {"on_each_member's_sign": {"agree": 2, "disagree": 0}, "on_each_pair's_order": {"agree": 1, "disagree": 0}}, "PBE0-D3(BJ) against ωB97M-V": {"on_each_member's_sign": {"agree": 2, "disagree": 0}, "on_each_pair's_order": {"agree": 1, "disagree": 0}, "mean_difference": -0.125, "mean_absolute_difference_as_percent_of_the_mean_size": 10.6, "mean_absolute_difference_in_changes_between_members_as_percent_of_their_mean_size": 61.1}, "r²SCAN-D4 against ωB97M-V": {"on_each_member's_sign": {"agree": 2, "disagree": 0}, "on_each_pair's_order": {"agree": 1, "disagree": 0}, "mean_difference": -0.675, "mean_absolute_difference_as_percent_of_the_mean_size": 57.2, "mean_absolute_difference_in_changes_between_members_as_percent_of_their_mean_size": 50.0}}}, {"quantity": "standard potential against the hydrogen electrode, in V, with no outer waters", "methods_and_checks": ["Single points in def2-TZVPD and SMD water, with any CCSD(T) in a local approximation (DLPNO) and near its basis limit, on B3LYP-D4's structures and vibrations of the lowest forms that a learned potential proposed, at 25 °C. Each species' form was chosen by ωB97M-V, allowing for outer waters, and so needn't be its lowest without them, or in another method. Against 76 potentials that were measured, or follow from measured constants, ωB97M-V's values with no outer waters were 0.47 V off on average (83% of their mean size), with a mean error of +0.43. The other methods' average misses were: PBE0-D3(BJ) 0.36, r²SCAN-D4 0.27, LC-ωPBE-D3(BJ) 0.44, CCSD(T) 0.29 (on 12). Between like-charged cases that differ only in the ion or the ligand, the 104 changes were off by 29% of their measured mean size, and 99% of the 83 of 0.2 V or more had the right sign. Within one oxidation state, the 46 changes were off by 18% of their measured mean size, and 100% of the 35 of 0.2 V or more had the right sign. The check of ωB97M-V, whose marks were 0.3 V, 50% and 85%, was missed."], "members": [{"member": "chloride", "note": "[VOCl₂(H₂O)₃]⁺ + H⁺ + e⁻ ⇌ [VCl₂(OH)(H₂O)₃]⁺.", "ωB97M-V": 1.18, "PBE0-D3(BJ)": 1.06, "r²SCAN-D4": 0.53, "LC-ωPBE-D3(BJ)": 1.19}, {"member": "fluoride", "note": "[VOF₂(H₂O)₃]⁺ + H⁺ + e⁻ ⇌ [VF₂(OH)(H₂O)₃]⁺.", "ωB97M-V": 1.17, "PBE0-D3(BJ)": 1.08, "r²SCAN-D4": 0.54, "LC-ωPBE-D3(BJ)": 1.11}], "agreement": {"margin": 0.05, "all methods": {"on_each_member's_sign": {"agree": 2, "disagree": 0}, "on_each_pair's_order": {"agree": 0, "disagree": 0, "too_close_to_tell": 1}}, "PBE0-D3(BJ) against ωB97M-V": {"on_each_member's_sign": {"agree": 2, "disagree": 0}, "on_each_pair's_order": {"agree": 0, "disagree": 0, "too_close_to_tell": 1}, "mean_difference": -0.105, "mean_absolute_difference_as_percent_of_the_mean_size": 8.9, "mean_absolute_difference_in_changes_between_members_as_percent_of_their_mean_size": null}, "r²SCAN-D4 against ωB97M-V": {"on_each_member's_sign": {"agree": 2, "disagree": 0}, "on_each_pair's_order": {"agree": 0, "disagree": 0, "too_close_to_tell": 1}, "mean_difference": -0.64, "mean_absolute_difference_as_percent_of_the_mean_size": 54.5, "mean_absolute_difference_in_changes_between_members_as_percent_of_their_mean_size": null}, "LC-ωPBE-D3(BJ) against ωB97M-V": {"on_each_member's_sign": {"agree": 2, "disagree": 0}, "on_each_pair's_order": {"agree": 0, "disagree": 0, "too_close_to_tell": 1}, "mean_difference": -0.025, "mean_absolute_difference_as_percent_of_the_mean_size": 3.0, "mean_absolute_difference_in_changes_between_members_as_percent_of_their_mean_size": null}}}]}